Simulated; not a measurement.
{"formula": "Ca2SiO4", "space_group": "P2_1/m", "property": "effective masses", "method": {"name": "r²SCAN without spin–orbit coupling or phonons, as the bare bands' conductivity masses, averaged over each edge's carriers at 300 K", "program": "The DFT code and BoltzTraP2 26.3.1", "known_error": "We have no test on bands as narrow as its holes', whose masses depend strongly on the functional, and whose real carriers often hop as small polarons, while in our tests the electrons' masses of 12 semiconductors were 8% off HSE06's."}, "notes": ["A carrier's mass is the harmonic mean over directions.", "The distance to the next band is the least at one k-point, among the states within 0.1 eV of the edge.", "Values are capped at 50 mₑ. A heavier mass is only rough, and the interpolation's noise can make it far too light.", "The remaining notes are on the crystal's structure and ground state.", "The gap in r²SCAN is typically 20 to 30% too narrow, by our tests."], "values": {"electron_mass_mₑ": 0.48, "electron_masses_by_direction_mₑ": {"at 7° from [101]": 0.44, "across that direction": 0.51}, "electron_density_of_states_mass_mₑ": 0.48, "effective_density_of_conduction_states_at_300_K_per_cm3": 8.3e+18, "conduction_bottom_at": "Γ", "distance_to_the_next_conduction_band_eV": 0.85, "hole_mass_mₑ": 3.0, "hole_masses_by_direction_mₑ": {"at 2° from [101]": 1.5, "along b": 3.3, "at 3° from [10−1]": "over 50"}, "hole_density_of_states_mass_mₑ": 5.2, "effective_density_of_valence_states_at_300_K_per_cm3": 3e+20, "valence_top_at": "Γ", "distance_to_the_next_valence_band_eV": 0.15}, "structure": {"cell": {"a": 5.308, "b": 6.992, "c": 5.472, "beta": 115.65}, "sites": [["Ca", "2a", 0, 0, 0], ["Ca", "2e", 0.2895, 0.25, 0.649], ["Si", "2e", 0.6474, 0.25, 0.3479], ["O", "2e", 0.3046, 0.25, 0.226], ["O", "2e", 0.7629, 0.25, 0.6823], ["O", "4f", 0.2406, 0.5618, 0.7463]], "relaxed_in": "r²SCAN", "starting_structure": "a calculated one from the Alexandria database"}, "ground_state": {"method": "r²SCAN", "program": "dft", "energy_above_hull_meV_per_atom": 35, "magnetic_order": "none"}, "notes_on_the_results": {"notes": ["Holes, whose edge lies at Γ: 1.52 mₑ at 2° from [101], 3.27 along b and 52 at 3° from [10−1], with a harmonic mean of 3.05. Their density-of-states mass, with all bands and valleys, is 5.18 mₑ. At the edge's own wavevector, the next band lies 0.32 eV lower. Among the states within 0.1 eV of the edge, that vertical distance falls to about 0.15 eV.", "The remaining notes are on the crystal's structure and ground state.", "The crystal lies 35 meV per atom above another structure of this formula, a measured one (COD 9014595) in space group Pnma."]}, "run_times": {"this_property": ["r²SCAN single point with band energies, 5 runs (14 atoms, 48 k-points): from 8 s (bands at 87 k-points) to 15 s (bands at 283 k-points) on 16 vCPUs (AMD EPYC), summing to 52 s.", "BoltzTraP2, band interpolation and Boltzmann transport (14 atoms, 3 bands, 600 irreducible k-points): 6 s on 4 vCPUs (AMD EPYC).", "Together these used 14 vCPU-minutes."]}}